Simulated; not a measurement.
{"formula": "Cs3Tl3CdBr8", "space_group": "R-3m", "property": "orbital make-up of the electronic states", "method": {"name": "r²SCAN+rVV10, with Löwdin's projections of the states", "program": "our DFT code", "known_error": "In our tests on 61 crystals, our DFT code and VASP agreed within 0.05 eV on a centre and 1 point on a share nine times in ten, but another choice of orbitals often changes a share by 10 to 60% of itself, and typically moves a centre by 0.1 eV, or by 0.3 for an early metal's d and 0.7 for a metal's p."}, "notes": ["Our DFT code projects the states on free atoms' orbitals, made orthogonal by Löwdin's method, and our own script averages over energy, so counts and shares are approximate.", "A shell's centre is the mean energy of the middle 80% of its filled states, over all its element's atoms, and its marks are the means around their 10% and 90% points. Its count includes its share of the bonds, so a formally empty shell has one too.", "In our tests against measurement (in arXiv:1505.05245 and arXiv:2007.11150), r²SCAN put the d states of Zn and Cd 1.6 to 3.2 eV too high.", "Energies are from the valence-band top, and states are counted down to −17 eV. A shell may have gaps between its marks, so its centre is a mean and needn't be a level. Weight in a distant band can pull a mark far out, and the centre too.", "The shares of the highest filled and the lowest empty state are means over any states that are degenerate with them. Those within 0.3 eV can differ, since a flatter band nearby can outweigh that state.", "The empty d shell of Cs isn't projected on, so the other atoms' shares take in part of that weight.", "These states are calculated without spin–orbit coupling, which would split Br 4p, Cs 5p and Tl 6p.", "The remaining notes are on the crystal's structure and ground state.", "Without spin–orbit coupling, the gap in r²SCAN+rVV10 of a halide of Tl or Pb is typically about 10% too narrow.", "With spin–orbit coupling a gap in r²SCAN+rVV10 is usually too narrow, so it needn't be nearer the real one than the gap without."], "caution": "Some of these results are doubtful; see the notes after them.", "structure": {"cell": {"a": 9.9, "c": 22.28}, "sites": [["Cs", "9d", 0.5, 0, 0.5], ["Tl", "9e", 0.5, 0, 0], ["Cd", "3b", 0, 0, 0.5], ["Br", "6c", 0, 0, 0.2587], ["Br", "18h", 0.1334, 0.8666, 0.5739]], "relaxed_in": "r²SCAN+rVV10", "starting_structure": "a calculated one from the Alexandria database"}, "values": {"filled_shells": {"Cs 5p": {"electrons_per_atom": 6.0, "centre_eV": -7.13, "lower_mark_eV": -7.2, "upper_mark_eV": -7.0}, "Tl 6s": {"electrons_per_atom": 2.0, "centre_eV": -3.41, "lower_mark_eV": -4.3, "upper_mark_eV": -0.2}, "Tl 6p": {"electrons_per_atom": 0.8, "centre_eV": null, "lower_mark_eV": null, "upper_mark_eV": -1.2}, "Cd 4d": {"electrons_per_atom": 10.0, "centre_eV": -7.26, "lower_mark_eV": -7.4, "upper_mark_eV": -7.1}, "Br 4p": {"electrons_per_atom": 5.6, "centre_eV": -1.36, "lower_mark_eV": -2.8, "upper_mark_eV": -0.6}}, "shares_within_0.3_eV_of_the_valence_band_top_percent": {"Br 4p": 73, "Tl 6s": 25, "the rest": 2}, "shares_within_0.3_eV_of_the_conduction_band_bottom_percent": {"Tl 6p": 16, "Br 4p": 15, "Tl 6s": 1, "the rest": 68}, "shares_of_the_highest_filled_state_percent": {"Br 4p": 74, "Tl 6s": 25, "the rest": 2}, "shares_of_the_lowest_empty_state_percent": {"Br 4p": 18, "Tl 6s": 2, "the rest": 80}}, "ground_state": {"method": "r²SCAN+rVV10", "program": "our DFT code", "energy_above_hull_meV_per_atom": 68, "magnetic_order": "none"}, "notes_on_the_results": {"notes": ["Part of Tl 6p lies far down, among the s bands, which pull its lower mark down to −13.7 eV, and can pull its centre too, which comes out at −3.64 eV, so neither is given as a value.", "The highest energy at which Cs 5p holds most of the states is −7.02 eV, and the next band begins 2.70 eV above that.", "The rest of the states lies in shells that aren't named, such as most elements' outer s, or in no orbital, as between the atoms. At the conduction-band bottom it is so large that the named shells are a poor description. Most metals' empty p shells aren't projected on, so their neighbours' counts and shares take in part of that weight."]}, "run_times": {"this_property": ["Our DFT code, r²SCAN+rVV10 single point with density of states (15 atoms, 3×3×3 k-mesh, 7×7×7 k-mesh for the density of states): 32 s on 16 vCPUs (Intel Xeon)."]}}